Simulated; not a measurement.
{"formula": "La3Cu4Ga2", "space_group": "C2/m", "property": "relaxed structure and formation energy", "method": {"name": "r²SCAN", "program": "dft", "known_error": "On alloys and other crystals with few anions or none in our tests, it missed measured formation enthalpies by 0.05 eV per atom and volumes by 1.5% on average. Its competing phases and elements may have used any of our builds. Put on one zero, their energies agreed within 0.13 meV per atom in nine of ten, but about one magnetic run in fifty ended in another state."}, "notes": ["The hull is built from a list of measured and predicted phases of these elements, in the same method. Most of those were relaxed by a learned potential and then loosely by DFT, which in a few left the potential's cell as it was.", "In our tests the cohesive energies of 22 transition metals missed by 0.4 eV per atom on average, and a compound carries its elements' errors in proportion.", "The states at the Fermi level are averaged over about 0.1 eV.", "A label such as La1 counts that element's sites, in the structure's order.", "The formation energy is relative to double hcp La, fcc Cu and α-Ga.", "Our list of phases has no other structure of this formula, so none was compared."], "structure": {"cell": {"a": 10.914, "b": 4.42, "c": 8.483, "beta": 111.74}, "sites": [["La", "2a", 0, 0, 0], ["La", "4i", 0.3596, 0, 0.3142], ["Cu", "4i", 0.0983, 0, 0.4193], ["Cu", "4i", 0.2749, 0, 0.9387], ["Ga", "4i", 0.3472, 0, 0.6838]], "relaxed_in": "r²SCAN", "before_relaxation": {"source": "a calculated one from the Alexandria database", "space_group": "C2/m", "cell": {"a": 10.88, "b": 4.456, "c": 8.55, "beta": 111.59}, "sites": [["La", "2a", 0, 0, 0], ["La", "4i", 0.3557, 0, 0.3168], ["Cu", "4i", 0.0904, 0, 0.4166], ["Cu", "4i", 0.277, 0, 0.9407], ["Ga", "4i", 0.3521, 0, 0.6876]]}}, "values": {"formation_energy_eV_per_atom": -0.367, "energy_above_hull_meV_per_atom": 36, "cohesive_energy_eV_per_atom": 4.04, "band_gap_eV": 0.0, "states_at_fermi_level_per_eV_per_atom": 0.73, "unenhanced_sommerfeld_coefficient_mJ_per_K2_per_mol_of_atoms": 1.73, "density_g_per_cm3": 7.08, "volume_Å3_per_atom": 21.11, "magnetic_order": "none", "dimensions_of_bonding": 3, "is_polar": false, "nearest_neighbours_Å": {"Cu–Ga": 2.53, "La–Cu": 2.97}, "neighbours": {"La1": "8 Cu (4 at 3.20, 2 at 3.23 and 2 at 3.31 Å), 4 Ga at 3.40 Å and 2 La at 3.84 Å", "La2": "8 Cu at 2.97 to 3.29 Å, 4 Ga (2 at 3.16 and 2 at 3.19 Å) and 2 La at 3.49 and 3.84 Å", "Cu1": "3 Ga (2 at 2.53 and 1 at 2.81 Å), 1 Cu at 2.94 Å and 6 La at 3.07 to 3.31 Å", "Cu2": "1 Ga at 2.56 Å, 2 Cu at 2.58 Å and 6 La at 2.97 to 3.23 Å", "Ga": "4 Cu (2 at 2.53, 1 at 2.56 and 1 at 2.81 Å) and 6 La (2 at 3.16, 2 at 3.19 and 2 at 3.40 Å)"}, "shortest_distances_of_other_pairs_Å": {"Ga–Ga": 3.77}, "lowest_mixture_of_other_formulas": [{"formula": "LaCu2", "space_group": "P6/mmm", "share_of_atoms": 0.667, "formation_energy_eV_per_atom": -0.195, "structure_is_from": "the Materials Project"}, {"formula": "LaGa2", "space_group": "P6/mmm", "share_of_atoms": 0.333, "formation_energy_eV_per_atom": -0.819, "structure_is_from": "the Materials Project"}], "energy_above_that_mixture_meV_per_atom": 36}, "notes_on_the_results": {"notes": ["DFT reaches this structure both by itself and after a learned potential has taken the relaxation's first steps. No distortion of lower symmetry was looked for, except any that an order of spins or orbitals brings, so the crystal may be unstable against one.", "The relaxed crystal is itself among the listed phases, one from Alexandria.", "No lower state came from starting with parallel spins."]}, "run_times": {"relaxation_and_ground_state": ["The learned potential PET-MAD, first guess at the structure, which DFT may not use (9 atoms): 9 s on 4 vCPUs (Intel Xeon).", "r²SCAN single point, 3 runs (9 atoms): from 10 s (50 k-points, spin-polarised) to 16 s (54 k-points, spin-polarised) on 4 vCPUs (AMD EPYC), summing to 41 s.", "r²SCAN single point, 3 runs (9 atoms): from 9 s (192 k-points, spin-polarised, light settings) to 15 s (480 k-points) on 16 vCPUs (AMD EPYC), summing to 38 s.", "r²SCAN relaxation, 2 runs (9 atoms): 10 s (100 k-points, 4 steps) and 20 s (240 k-points, 6 steps) on 16 vCPUs (AMD EPYC).", "r²SCAN single point with band energies (9 atoms, 240 k-points, bands at 314 k-points): 25 s on 16 vCPUs (AMD EPYC).", "Together these used 28 vCPU-minutes."]}}